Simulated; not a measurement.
{"formula": "Er3B5O12", "space_group": "Pmna", "property": "relaxed structure and formation energy", "method": {"name": "r²SCAN", "program": "our DFT code", "known_error": "On compounds of trivalent lanthanides with 4f in the core in our tests, it missed measured volumes by 1.5% and five formation enthalpies by 0.1 eV per atom on average. Its competing phases and elements may have used any of our builds. Put on one zero, their energies agreed within 0.13 meV per atom in nine of ten, but about one magnetic run in fifty ended in another state."}, "notes": ["A learned potential took the relaxation's first steps, and DFT finished it. No distortion of lower symmetry was looked for, except any that an order of spins or orbitals brings, so the crystal may be unstable against one.", "The hull is built from a list of measured and predicted phases of these elements, in the same method. Most of those were relaxed by a learned potential and then loosely by DFT, which in a few left the potential's cell as it was.", "A label such as Er1 counts that element's sites, in the structure's order.", "The measured crystal that matches it was made under high pressure, and may be only metastable at normal pressure.", "Our list of phases has no other structure of this formula, so none was compared.", "Er is calculated as trivalent, with its 4f electrons held in the core, so their moment and levels are left out. Its PAW file is pslibrary's, regenerated with an added f projector that was set by agreement with VASP.", "Holding 4f in the core leaves false steps in formation energy from one lanthanide to the next. In our tests against measurement, and relative to La₂O₃, the sesquioxides in plain r²SCAN are bound too weakly by 0.4 eV for each Pr, 0.25 for Nd and 0.1 for Sm, and too strongly by up to 0.1 for Tb to Er and 0.2 for Tm. Gd's and Lu's, with 4f in the valence, are 0.15 and 0.2 too weak on that scale. The steps are smaller in alloys. The energy above the hull mostly cancels these steps. A frozen 4f shell overstates the lanthanides' contraction. In our r²SCAN tests against measured cells, insulators' volumes were typically 2% too large with Pr or Nd and 1 to 2% too small with Dy to Tm, against 0.5% too large with Y, La or Lu.", "The gap in r²SCAN is usually too narrow, but the 4f levels that are left out, above all Pr's and Tb's, can really lie inside a wide gap, and make the real one narrower still."], "values": {"formation_energy_eV_per_atom": -3.205, "energy_above_hull_meV_per_atom": 10, "band_gap_eV": 5.92, "gap_is_direct": false, "least_direct_gap_eV": 6.0, "density_g_per_cm3": 6.79, "volume_Å3_per_atom": 9.14, "magnetic_order_without_4f_moments": "none", "dimensions_of_bonding": 3, "is_polar": false, "nearest_neighbours_Å": {"B–O": 1.4, "Er–O": 2.17}, "neighbours": {"Er1 and Er2": "8 O at 2.17 to 2.60 Å [more O from 3.43 Å]", "B1, B2 and B4": "4 O at 1.40 to 1.56 Å", "B3": "4 O (1 at 1.41, 2 at 1.52 and 1 at 1.57 Å)", "O1, O4 and O8": "2 B at 1.49 to 1.57 Å (115 to 134° apart) and 2 Er at 2.27 to 2.49 Å", "O2 and O3": "1 B at 1.40 to 1.41 Å and 2 Er at 2.17 to 2.21 Å", "O5": "2 B at 1.46 and 1.49 Å (123° apart) and 1 Er at 2.20 Å", "O6": "2 B at 1.49 and 1.52 Å (120° apart) and 2 Er at 2.44 and 2.60 Å", "O7": "1 B at 1.42 Å and 3 Er (1 at 2.33 and 2 at 2.35 Å)"}, "shortest_distances_of_other_pairs_Å": {"Er–B": 2.84, "Er–Er": 3.25}, "lowest_mixture_of_other_formulas": [{"formula": "ErBO3", "space_group": "C2/c", "share_of_atoms": 0.5, "formation_energy_eV_per_atom": -3.421, "structure_is_from": "the Materials Project"}, {"formula": "ErB3O6", "space_group": "Pnma", "share_of_atoms": 0.5, "formation_energy_eV_per_atom": -3.011, "structure_is_from": "the Materials Project"}], "energy_above_that_mixture_meV_per_atom": 10}, "structure": {"cell": {"a": 12.783, "b": 4.592, "c": 12.456}, "sites": [["Er", "4e", 0.1324, 0, 0], ["Er", "8i", 0.1354, -0.0008, 0.3067], ["B", "4f", 0.3384, 0.5, 0], ["B", "4h", 0, 0.4565, 0.6256], ["B", "4h", 0, 0.4619, 0.8498], ["B", "8i", 0.2019, 0.469, 0.1511], ["O", "4g", 0.25, 0.3428, 0.25], ["O", "4h", 0, 0.242, 0.929], ["O", "4h", 0, 0.2417, 0.3611], ["O", "4h", 0, 0.3047, 0.7379], ["O", "8i", 0.0958, 0.335, 0.5738], ["O", "8i", 0.095, 0.3412, 0.1456], ["O", "8i", 0.2042, 0.2217, 0.8484], ["O", "8i", 0.2332, 0.3105, 0.4353]], "relaxed_in": "r²SCAN", "before_relaxation": {"source": "a measured one from the Crystallography Open Database", "space_group": "Pmna", "cell": {"a": 12.846, "b": 4.619, "c": 12.513}, "sites": [["Er", "4e", 0.1332, 0, 0], ["Er", "8i", 0.1354, 0.0006, 0.3076], ["B", "4f", 0.3383, 0.5, 0], ["B", "4h", 0, 0.459, 0.6244], ["B", "4h", 0, 0.4597, 0.8496], ["B", "8i", 0.2016, 0.469, 0.1518], ["O", "4g", 0.25, 0.3449, 0.25], ["O", "4h", 0, 0.2414, 0.9284], ["O", "4h", 0, 0.244, 0.3624], ["O", "4h", 0, 0.3045, 0.7365], ["O", "8i", 0.0959, 0.335, 0.5729], ["O", "8i", 0.096, 0.3428, 0.1462], ["O", "8i", 0.2042, 0.2217, 0.848], ["O", "8i", 0.2338, 0.3115, 0.4345]]}}, "measured": ["Measured at 293 K: a = 12.846 Å, b = 4.619 Å and c = 12.513 Å (Emme et al., Chemistry of Materials, 2005; COD 4000503). That crystal was made under high pressure. The relaxed volume is 1.5% smaller. In the measured cell, the relaxed fractional coordinates put every atom within 0.02 Å of its measured place."], "notes_on_the_results": {"notes": ["Through its 8 O, Er1 shares edges with 5 Er and 2 B, and corners with 8 B. Through its 8 O, Er2 shares a face with 1 Er, edges with 3 Er and 3 B, and corners with 7 B. Through its 4 O, each B shares edges with 0 to 3 Er, and corners with 2 to 8 Er and 3 to 4 B (B–O–B 115 to 134°).", "The formation energy is relative to hcp Er (taken without spin, though weak 5d moments would lower that metal by about 20 meV per atom in r²SCAN with 4f frozen), α-rhombohedral B and O₂ molecules.", "The relaxed crystal is itself among the listed phases, one from the Materials Project, and the Materials Project or the COD lists a sample in its space group.", "No moments survive from a start with parallel spins.", "The band gap is indirect, from a point near k = (0, 0.38, 0) to Γ. The least direct gap lies at Γ. Here k is in the reciprocal axes of the conventional cell."]}, "run_times": {"relaxation_and_ground_state": ["The learned potential PET-OMat, first guess at the structure, which DFT may not use (80 atoms): 16 s on 4 vCPUs (AMD EPYC).", "Our DFT code, r²SCAN single point, 2 runs (80 atoms): 23 s (12 k-points, spin-polarised) and 25 s (72 k-points) on 16 vCPUs (AMD EPYC).", "Our DFT code, r²SCAN relaxation (80 atoms, 12 k-points, 5 steps): 22 s on 16 vCPUs (AMD EPYC).", "Our DFT code, r²SCAN single point with band energies, 2 runs (80 atoms, 12 k-points): 18 s (bands at 11 k-points) and 42 s (bands at 46 k-points) on 16 vCPUs (AMD EPYC).", "Together these used 36 vCPU-minutes."]}}